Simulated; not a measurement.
{"formula": "Ca3SnH2", "space_group": "Cmcm", "property": "Mössbauer parameters", "of": {"nucleus": "119Sn"}, "method": {"name": "r²SCAN", "program": "dft", "known_error": "In our tests its isomer shifts missed 27 measured ones by 0.12 mm/s on average, and its splittings were typically a quarter off, and too large for tin(II)."}, "notes": ["The parameters are for atoms at rest. Velocities are for the γ ray of 23.87 keV. The splitting has the sign of eQVzz, for the excited level's tabulated quadrupole moment Q of −132 mb (Stone, IAEA, INDC(NDS)-0833, 2021).", "The isomer shift is against CaSnO₃ or SnO₂, from the density at the nucleus by a straight line that is fitted to the measured shifts of 27 sites. How well it ranks similar crystals hasn't been tested.", "Spin–orbit coupling is left out, which can move the gradients at and beside Sn. In our tests it moved some heavy elements' by next to nothing, and Bi's in Bi₂Se₃ by over half."], "caution": "The crystal's structure or ground state is in some doubt; see the notes after the results.", "values": {"sites": {"Sn": {"isomer_shift_mm_per_s": 1.76, "quadrupole_splitting_mm_per_s": 0.51, "Vzz_1e21_V_per_m2": -6.12, "asymmetry": 0.13, "Vzz_axis": "along c"}}}, "structure": {"cell": {"a": 8.852, "b": 11.364, "c": 5.233}, "sites": [["Ca", "4c", 0, 0.1094, 0.25], ["Ca", "8g", 0.2027, 0.3891, 0.25], ["Sn", "4c", 0, 0.6932, 0.25], ["H", "8e", 0.1516, 0, 0]], "relaxed_in": "r²SCAN", "starting_structure": "a measured one from the Crystallography Open Database"}, "ground_state": {"method": "r²SCAN", "program": "dft", "energy_above_hull_meV_per_atom": 0, "magnetic_order": "none"}, "notes_on_the_results": {"notes": ["By Löwdin's projections, Sn's valence shell holds 1.46 s and 3.71 p electrons, of which the p orbital along the axis of Vzz holds 1.27 electrons, and the two across it 1.22 each on average. These counts move charge from anions to cations, so they compare only between sites with like neighbours, and to about 0.03 electron. In our tests an imbalance of under 0.2 electron followed the gradient poorly. In a few test crystals an s electron was worth about +3.6 mm/s of shift, and a p electron −0.4.", "The remaining notes are on the crystal's structure and ground state.", "In r²SCAN, a gap as narrow as this crystal's is often half the real one, or less."]}, "run_times": {"this_property": ["r²SCAN single point with electric field gradients (12 atoms, 175 k-points): 9 s on 4 vCPUs (AMD EPYC).", "r²SCAN single point (12 atoms, 175 k-points): 12 s on 4 vCPUs (AMD EPYC).", "Together these used 84 vCPU-seconds."]}}